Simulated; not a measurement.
{"material": "amorphous SiO₂/largely crystalline HfO₂ with an oxide layer of 75% Lu and 25% Sc", "family": "dipole layers between amorphous silica and largely crystalline hafnia", "design": {"dopant": "Sc", "codopant": "Lu", "share": 75}, "added_cations_1e14_per_cm2": {"Lu": 5.44, "Sc": 1.81}, "method": "Learned potentials made this structure. NEP89 quenched the two films, and PET-MAD relaxed them, and then, with every mass set to 25 u, melted the middle of the stack at 5000 K, held it at 3200 K for 4.5 ps, cooled it to 1400 K in 9 ps and then to 100 K, and relaxed it. r²SCAN at 500 eV (PAW, Γ point, dipole correction) then relaxed it for up to 12 steps, towards 0.12 eV/Å. Atoms tagged 0 stayed where the potentials put them, and those tagged 2 moved as one body. The undoped stacks' and crystalline oxides' values were calculated beforehand in the DFT code, with the same PAW files. A threshold shift is the vacuum step of a blank, which is the same stack with a layer of HfO₂, less this stack's.", "check_against_measurements": "This method missed its check: for six elements, differences between mean shifts were 0.32 V off, where 0.25 was allowed and predicting no change gives 0.44. That supports a large change's direction, and not its size. The other quantities are unchecked. No measured shift was compared for Lu. Measured with Sc alone, in other stacks: −0.05 V for a whole film of its oxide, with fixed charge taken out (Adachi et al., ECS Transactions 11(4), 157, 2007).", "limits": "There is no silicon channel, gate metal or fixed charge, and the layer was put at the interface by hand. The potentials have no explicit long-range electrostatics. PET-MAD's energies favour large dipoles more than r²SCAN's do, so it probably exaggerates differences between layers. The slab's free faces can set its gap. The melt's height is fixed by an assumed volume for each oxide, which the added thickness mostly repeats.", "note": "This is one small glass. Its step scatters from glass to glass by 0.6 to 1.2 V, depending on the layer, so only the mean of many is a prediction. A state's shares are as the DFT code divides it among the atoms, and another division would give other shares.", "zero_of_the_shifts": "The blank only adds HfO₂ to HfO₂, which should shift nothing, yet its vacuum step lies 0.26 ± 0.05 V from that of the stack with no layer, for an unknown cause. So the zero of these shifts is unsure by about that much, and those from the blank were mostly more negative than the measured ones. This layer's mean shift is negative from the blank and positive from the stack with no layer, so the calculation doesn't show which way it moves a threshold.", "threshold_shift_of_all_cells_V": {"mean": -0.256, "standard_error": 0.078, "cells": 124, "mean_from_the_stack_with_no_layer": 0.012}, "r2SCAN": {"vacuum_step_hafnia_less_silica_eV": 0.456, "slab_gap_eV": 2.919, "highest_filled_state_shares": {"O": 0.95, "Si": 0.0, "Hf": 0.05, "Sc": 0.0, "Lu": 0.0}, "lowest_empty_state_shares": {"O": 0.54, "Si": 0.46, "Hf": 0.0, "Sc": 0.0, "Lu": 0.01}, "threshold_shift_V": -2.101, "largest_force_left_eV_per_angstrom": 0.215, "dopants": {"Lu": {"effective_coordination_number": 4.57, "oxygen_bond_angstrom": 2.152, "share_of_its_oxygens_on_Si": 0.38, "share_of_its_oxygens_on_Hf": 0.52}, "Sc": {"effective_coordination_number": 4.65, "oxygen_bond_angstrom": 2.062, "share_of_its_oxygens_on_Si": 0.0, "share_of_its_oxygens_on_Hf": 0.8}}, "Si_O_Si_bridges": 43, "oxygens_on_one_Si": 9, "O_O_bonds": 0}, "structure_from_the_learned_potentials": {"cell_angstrom": [10.5, 10.5, 29.0], "elements": "O Si Si O O Si Si O O Si O O Si O O O O O Si O O O O O O O O O Si O O Si O O O Si Si O O O Si O O O Si O O Si O O Si Si Si O Si O O O O Si O O Si Si Si O Si Si O O O O O O Hf O Hf Hf O O O O Hf Hf O Hf O O O O O O Hf Hf O O Hf Hf O O Hf O O Hf Hf O O O O Hf Hf O O Hf O O Hf O O O O O Hf O O Hf O Hf O Hf O O O O Hf O O O Hf O O O O Hf O O O Sc Lu O O O Lu Sc Lu O O Lu O O O Lu O Lu", "tags": "01110100000101101000111101010101000000001111011110100011100101011101100111221122212122111222121122112212222111121121112212121211122222121122112111111111111111111111", "positions_angstrom": [[0.079, 10.281, 7.806], [8.003, 3.423, 11.672], [6.866, 5.696, 10.466], [1.242, 3.755, 10.012], [1.404, 2.57, 7.603], [6.366, 3.12, 9.211], [5.028, 10.358, 7.171], [2.867, 2.865, 5.492], [10.083, 4.404, 7.826], [9.795, 4.608, 6.215], [2.537, 8.238, 8.575], [7.463, 2.654, 10.339], [1.362, 2.436, 5.981], [0.635, 10.13, 15.102], [4.864, 0.221, 11.291], [9.0, 10.304, 5.647], [7.369, 6.995, 9.677], [5.268, 10.115, 8.75], [1.043, 3.939, 8.402], [8.203, 4.44, 5.864], [6.809, 9.314, 10.715], [5.699, 5.937, 11.566], [1.682, 3.703, 12.737], [8.919, 9.038, 9.214], [4.459, 1.349, 6.867], [0.375, 0.638, 12.633], [0.972, 0.906, 5.591], [4.377, 8.298, 10.885], [0.024, 10.211, 6.169], [10.462, 6.016, 12.674], [4.045, 9.175, 6.638], [4.453, 1.808, 11.17], [6.815, 3.069, 7.647], [0.403, 8.743, 5.648], [2.076, 5.134, 8.008], [9.358, 0.05, 8.859], [3.682, 5.298, 8.23], [0.218, 3.483, 5.454], [10.279, 6.094, 5.765], [7.656, 1.917, 5.528], [4.11, 5.712, 11.25], [0.4, 8.526, 13.111], [8.132, 4.979, 11.181], [2.817, 1.865, 11.018], [0.621, 7.326, 6.388], [3.692, 5.925, 9.712], [9.52, 2.778, 11.916], [5.232, 9.492, 10.298], [8.894, 7.918, 11.587], [2.228, 7.192, 6.177], [1.069, 9.965, 13.555], [4.264, 2.882, 6.339], [7.805, 0.562, 6.393], [8.265, 0.832, 7.938], [9.562, 1.085, 11.83], [5.059, 2.316, 9.704], [6.182, 4.727, 9.377], [6.435, 10.212, 6.388], [4.238, 3.925, 7.596], [10.363, 7.458, 12.07], [4.31, 6.599, 7.476], [0.825, 7.576, 10.652], [3.308, 7.849, 7.186], [2.253, 3.364, 11.285], [1.18, 7.722, 9.161], [9.775, 0.784, 10.218], [7.058, 3.302, 6.076], [7.993, 8.332, 10.325], [3.282, 6.379, 12.449], [5.545, 3.432, 5.459], [0.199, 7.421, 7.972], [8.199, 0.597, 12.46], [9.396, 7.378, 19.628], [0.461, 2.096, 17.226], [4.096, 3.878, 22.02], [0.214, 3.881, 23.494], [5.168, 9.228, 19.246], [8.63, 8.723, 18.232], [5.512, 5.633, 21.537], [2.982, 5.628, 21.732], [2.656, 0.377, 23.543], [8.297, 7.334, 16.832], [6.76, 2.127, 23.12], [0.44, 5.891, 19.362], [8.233, 5.629, 21.732], [6.761, 9.127, 23.121], [9.771, 4.952, 17.618], [6.347, 6.358, 15.037], [1.095, 4.724, 15.209], [7.905, 7.377, 23.544], [5.465, 3.881, 23.492], [5.509, 2.131, 21.535], [1.446, 0.32, 16.756], [1.511, 9.126, 23.122], [5.08, 1.524, 17.829], [9.368, 3.941, 19.937], [1.51, 5.627, 23.123], [4.097, 7.378, 22.022], [5.152, 8.446, 17.298], [1.292, 3.942, 19.179], [1.51, 2.127, 23.12], [0.215, 0.381, 23.494], [8.806, 4.937, 14.93], [9.348, 3.878, 22.02], [9.347, 7.38, 22.021], [0.214, 7.383, 23.496], [0.26, 2.132, 21.537], [6.092, 1.356, 15.259], [9.843, 0.257, 19.927], [6.485, 8.204, 15.821], [4.916, 5.582, 19.291], [2.983, 9.127, 21.732], [3.962, 5.798, 17.636], [8.11, 4.115, 18.265], [7.906, 0.377, 23.543], [4.46, 7.467, 19.886], [10.395, 2.136, 19.314], [2.963, 0.974, 15.681], [2.655, 7.375, 23.545], [2.982, 2.13, 21.731], [5.764, 9.101, 14.133], [8.232, 9.129, 21.732], [6.792, 4.467, 14.88], [2.656, 3.877, 23.546], [1.238, 6.341, 17.405], [9.346, 0.379, 22.019], [4.166, 0.295, 19.917], [4.414, 2.227, 15.96], [7.04, 9.734, 18.994], [4.096, 0.379, 22.019], [5.464, 0.382, 23.493], [0.262, 5.633, 21.538], [8.233, 2.129, 21.73], [5.464, 7.381, 23.496], [1.065, 9.384, 19.52], [0.261, 9.131, 21.536], [7.377, 3.457, 13.143], [3.207, 7.186, 15.036], [6.761, 5.627, 23.122], [5.511, 9.131, 21.537], [6.773, 5.384, 18.868], [4.165, 3.818, 19.907], [7.906, 3.877, 23.545], [3.538, 2.094, 19.114], [1.748, 0.983, 19.147], [3.128, 3.047, 17.367], [4.63, 3.976, 14.908], [3.052, 7.415, 17.039], [2.984, 5.191, 14.25], [3.707, 4.136, 11.321], [10.438, 9.447, 17.812], [7.714, 9.72, 16.478], [6.28, 0.608, 13.29], [1.374, 3.976, 17.168], [3.954, 8.329, 13.202], [6.999, 3.509, 16.628], [1.574, 7.472, 19.759], [10.011, 6.294, 16.034], [2.623, 9.852, 13.268], [8.492, 2.12, 18.41], [5.107, 2.23, 12.554], [10.272, 4.185, 13.563], [2.475, 9.33, 17.838], [7.088, 1.095, 17.2]]}, "structure_after_r2SCAN": {"cell_angstrom": [10.5, 10.5, 29.0], "elements": "O Si Si O O Si Si O O Si O O Si O O O O O Si O O O O O O O O O Si O O Si O O O Si Si O O O Si O O O Si O O Si O O Si Si Si O Si O O O O Si O O Si Si Si O Si Si O O O O O O Hf O Hf Hf O O O O Hf Hf O Hf O O O O O O Hf Hf O O Hf Hf O O Hf O O Hf Hf O O O O Hf Hf O O Hf O O Hf O O O O O Hf O O Hf O Hf O Hf O O O O Hf O O O Hf O O O O Hf O O O Sc Lu O O O Lu Sc Lu O O Lu O O O Lu O Lu", "tags": "01110100000101101000111101010101000000001111011110100011100101011101100111221122212122111222121122112212222111121121112212121211122222121122112111111111111111111111", "positions_angstrom": [[0.079, 10.281, 7.806], [8.037, 3.486, 11.557], [6.838, 5.743, 10.43], [1.178, 3.759, 10.002], [1.404, 2.57, 7.603], [6.313, 3.178, 9.183], [5.028, 10.358, 7.171], [2.867, 2.865, 5.492], [10.083, 4.404, 7.826], [9.795, 4.608, 6.215], [2.537, 8.238, 8.575], [7.406, 2.69, 10.294], [1.362, 2.436, 5.981], [0.683, 10.27, 15.04], [4.806, 0.32, 11.254], [9.0, 10.304, 5.647], [7.227, 7.128, 9.732], [5.268, 10.115, 8.75], [1.043, 3.939, 8.402], [8.203, 4.44, 5.864], [6.882, 9.556, 10.671], [5.703, 5.816, 11.596], [1.53, 3.722, 12.755], [8.909, 9.033, 9.171], [4.459, 1.349, 6.867], [0.366, 0.68, 12.56], [0.972, 0.906, 5.591], [4.544, 8.33, 10.857], [0.024, 10.211, 6.169], [10.667, 6.149, 12.149], [4.045, 9.175, 6.638], [4.378, 1.896, 11.11], [6.815, 3.069, 7.647], [0.403, 8.743, 5.648], [2.076, 5.134, 8.008], [9.358, 0.05, 8.859], [3.682, 5.298, 8.23], [0.218, 3.483, 5.454], [10.279, 6.094, 5.765], [7.656, 1.917, 5.528], [4.092, 5.722, 11.252], [0.254, 8.561, 13.242], [8.168, 5.037, 11.031], [2.748, 1.923, 11.016], [0.621, 7.326, 6.388], [3.774, 5.93, 9.696], [9.564, 2.88, 11.744], [5.287, 9.601, 10.307], [8.837, 8.034, 11.599], [2.228, 7.192, 6.177], [1.044, 10.027, 13.499], [4.264, 2.882, 6.339], [7.805, 0.562, 6.393], [8.265, 0.832, 7.938], [9.598, 1.201, 11.762], [4.981, 2.403, 9.644], [6.198, 4.795, 9.295], [6.435, 10.212, 6.388], [4.238, 3.925, 7.596], [10.368, 7.668, 11.965], [4.31, 6.599, 7.476], [0.762, 8.206, 10.615], [3.308, 7.849, 7.186], [2.138, 3.402, 11.323], [1.086, 8.042, 9.113], [9.809, 0.812, 10.17], [7.058, 3.302, 6.076], [7.949, 8.436, 10.331], [3.304, 6.549, 12.363], [5.545, 3.432, 5.459], [0.199, 7.421, 7.972], [8.227, 0.771, 12.391], [9.249, 7.946, 19.313], [0.27, 2.56, 16.847], [3.883, 4.483, 21.636], [0.001, 4.486, 23.111], [4.86, 9.85, 18.831], [8.547, 9.404, 18.004], [5.299, 6.238, 21.153], [2.769, 6.233, 21.348], [2.443, 0.982, 23.159], [8.243, 7.916, 16.616], [6.547, 2.732, 22.737], [0.262, 6.424, 19.013], [8.02, 6.233, 21.348], [6.548, 9.732, 22.737], [9.637, 5.513, 17.202], [6.158, 6.884, 14.762], [0.878, 5.245, 14.927], [7.692, 7.982, 23.16], [5.252, 4.486, 23.108], [5.296, 2.736, 21.151], [1.403, 0.821, 16.562], [1.298, 9.731, 22.738], [4.888, 2.181, 17.548], [9.219, 4.574, 19.551], [1.298, 6.232, 22.739], [3.884, 7.983, 21.638], [5.036, 8.949, 16.948], [1.133, 4.42, 18.827], [1.298, 2.732, 22.736], [0.002, 0.986, 23.11], [8.675, 5.698, 14.448], [9.135, 4.483, 21.636], [9.134, 7.985, 21.637], [0.001, 7.988, 23.113], [0.047, 2.737, 21.153], [5.982, 1.78, 15.126], [9.568, 0.781, 19.496], [6.478, 8.669, 15.634], [4.8, 6.184, 18.959], [2.77, 9.732, 21.348], [3.858, 6.278, 17.282], [7.972, 4.739, 17.893], [7.693, 0.982, 23.159], [4.25, 8.065, 19.485], [10.188, 2.671, 18.962], [2.865, 1.386, 15.371], [2.442, 7.98, 23.161], [2.769, 2.735, 21.347], [5.765, 9.511, 13.945], [8.019, 9.734, 21.348], [6.707, 5.02, 14.516], [2.444, 4.482, 23.162], [1.117, 6.888, 17.103], [9.133, 0.984, 21.635], [3.945, 0.954, 19.566], [4.276, 2.692, 15.641], [6.785, 10.339, 18.625], [3.883, 0.984, 21.636], [5.251, 0.987, 23.109], [0.049, 6.238, 21.154], [8.02, 2.734, 21.347], [5.251, 7.986, 23.112], [1.012, 9.884, 19.265], [0.048, 9.736, 21.152], [7.502, 3.615, 13.061], [3.081, 7.597, 14.841], [6.548, 6.232, 22.738], [5.298, 9.736, 21.154], [6.649, 6.007, 18.519], [3.986, 4.441, 19.527], [7.694, 4.482, 23.161], [3.297, 2.745, 18.764], [1.535, 1.532, 18.774], [2.898, 3.582, 16.925], [4.606, 4.41, 14.57], [2.945, 7.915, 16.818], [2.878, 5.599, 14.214], [3.559, 4.206, 11.343], [10.451, 9.899, 17.552], [7.701, 10.289, 16.225], [6.338, 0.948, 13.251], [1.102, 4.452, 16.82], [4.042, 8.528, 13.076], [6.945, 4.145, 16.236], [1.44, 7.977, 19.445], [9.94, 6.97, 15.66], [2.541, 9.879, 13.035], [8.324, 2.746, 18.068], [5.1, 2.435, 12.413], [10.119, 4.554, 13.334], [2.578, 9.896, 17.715], [6.908, 1.58, 17.054]]}, "run_times": ["melt and quench of 2 cells with the learned potential PET-MAD, 64 runs (164 atoms): 2,024 to 5,140 s each on 4 vCPUs (AMD EPYC, Intel Xeon).", "r²SCAN relaxation, 128 runs (164 atoms): 130 to 1,020 s each on 16 vCPUs (AMD EPYC, Intel Xeon).", "HSE06 single point, 4 runs (164 atoms): 425 to 596 s each on 16 vCPUs (AMD EPYC)."]}